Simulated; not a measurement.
{"formula": "Hf2VS4", "space_group": "C2/m", "property": "electric field gradients and quadrupole couplings", "method": {"name": "r²SCAN", "program": "dft", "known_error": "In our tests on 74 crystals, none a known magnet or with a U, 83 quadrupole couplings lay typically 10% from the measured ones, but small ones can be far off, and in four salts with nearly degenerate d orbitals Fe's Mössbauer splittings were mostly 1.6 to 3 times too large."}, "notes": ["The gradients are for atoms at rest. Vzz is the tensor's principal value of largest size. A coupling is the size of eQVzz/h, for the isotope's tabulated quadrupole moment Q (Stone, IAEA, INDC(NDS)-0833, 2021). A site's number counts its element's sites in the structure's order.", "Spin–orbit coupling is left out, which can move the gradients at and beside Hf. In our tests it moved some heavy elements' by next to nothing, and Bi's in Bi₂Se₃ by over half.", "The gradients are those of the magnetic state, whose order, uneven filling of the orbitals or slight distortion can give a site a gradient or an asymmetry that the structure's symmetry forbids. Where it makes a site's atoms differ, the largest is given. An NQR line leaves out the hyperfine field of that order, which would split it.", "The remaining notes are on the crystal's structure and ground state.", "Without a U, r²SCAN can turn an insulating sulfide or selenide with moments into a metal, as r²SCAN did GaV₄S₈ in our tests, though most such metals had no gap in HSE06 either.", "r²SCAN can give a metal moments that are too large, or that the real one lacks, and can choose the wrong order."], "caution": "Some of these results are doubtful; see the notes after them.", "values": {"sites": {"Hf": {"Vzz_1e21_V_per_m2": -11.2, "asymmetry": 0.04, "isotope": "177Hf", "quadrupole_coupling_size_MHz": 909, "highest_NQR_line_MHz": 195}, "V": {"Vzz_1e21_V_per_m2": 1.8, "asymmetry": 0.9, "Vzz_axis": "along b", "isotope": "51V", "quadrupole_coupling_size_MHz": 2.26, "highest_NQR_line_MHz": 0.442}, "S1": {"Vzz_1e21_V_per_m2": -2.14, "asymmetry": 0.49, "isotope": "33S", "quadrupole_coupling_size_MHz": 3.6, "highest_NQR_line_MHz": 1.87}, "S2": {"Vzz_1e21_V_per_m2": -2.73, "asymmetry": 0.43, "isotope": "33S", "quadrupole_coupling_size_MHz": 4.58, "highest_NQR_line_MHz": 2.36}}}, "structure": {"cell": {"a": 13.562, "b": 3.501, "c": 6.182, "beta": 117.24}, "sites": [["Hf", "4i", 0.2569, 0, 0.2451], ["V", "2a", 0, 0, 0], ["S", "4i", 0.1181, 0, 0.7935], ["S", "4i", 0.3759, 0, 0.7138]], "relaxed_in": "r²SCAN", "starting_structure": "a calculated one from the Alexandria database"}, "ground_state": {"method": "r²SCAN", "program": "dft", "energy_above_hull_meV_per_atom": 23, "magnetic_order": "antiferromagnetic"}, "notes_on_the_results": {"notes": ["By Löwdin's projections, V's d orbitals hold 3.83 electrons, and dxy + dx²−y² − (dxz + dyz)/2 − dz² is +0.06, with z along the axis of Vzz. These counts move charge from anions to cations, so they compare only between sites with like neighbours, and to about 0.03 electron. A positive imbalance makes Vzz more positive, but uneven p orbitals, which aren't counted, often outweigh it.", "At Hf, S1 and S2, a coarser mesh of k-points may change the gradient by up to a quarter, or by 0.04 × 10²¹ V/m² where it is small.", "Where the asymmetry is near 1, Vzz's sign and axis say little."]}, "run_times": {"this_property": ["r²SCAN single point with electric field gradients, 2 runs (28 atoms, spin-polarised): 85 s (120 k-points) and 2.2 min (224 k-points) on 16 vCPUs (AMD EPYC).", "r²SCAN single point (28 atoms, 192 k-points, spin-polarised): 13 min on 16 vCPUs (AMD EPYC).", "Together these used 4.4 vCPU-hours."]}}